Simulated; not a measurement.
{"formula": "ReTeS", "space_group": "F-43m", "property": "piezoelectric response", "method": {"name": "r²SCAN, from the Berry phases and stresses of strained cells, the Born charges and the vibrations at Γ, at 0 K", "program": "dft", "known_error": "In our tests of r²SCAN on three crystals like wurtzite, d₃₃ was 2 to 20% from the measured one, and a soft crystal's coefficients, or those whose electrons' and atoms' parts largely cancel, can be much further off."}, "notes": ["The coefficients are the independent ones of one domain, in Voigt's notation, with x along a and y in the plane of a and b. e is for a held strain, and d for a free crystal. Both change sign in the inverted crystal.", "The remaining notes are on the crystal's structure and ground state.", "With spin–orbit coupling a gap in r²SCAN is usually too narrow, so it needn't be nearer the real one than the gap without."], "caution": "Some of these results are doubtful; see the notes after them.", "structure": {"cell": {"a": 10.136}, "sites": [["Re", "16e", 0.0973, 0.0973, 0.0973], ["Te", "16e", 0.3723, 0.3723, 0.3723], ["S", "16e", 0.8716, 0.8716, 0.8716]], "relaxed_in": "r²SCAN", "starting_structure": "a measured one from the Crystallography Open Database"}, "values": {"largest_longitudinal_e_C_per_m2": 0.08, "largest_longitudinal_d_pC_per_N": 0.7, "largest_shear_d_pC_per_N": 1.2, "size_of_hydrostatic_d_pC_per_N": 0.0, "largest_longitudinal_g_mV_m_per_N": 5.1, "largest_thickness_coupling_k2_percent": 0.0, "largest_shear_thickness_coupling_k2_percent": 0.1, "largest_clamped_film_e31f_C_per_m2": 0.07, "largest_harvesting_figure_GPa": 0.03, "e_C_per_m2": {"e14": -0.07}, "d_pC_per_N": {"d14": -1.2}, "elastic_constants_GPa": {"C11": 134, "C12": 53.2, "C44": 54.7}}, "ground_state": {"method": "r²SCAN", "program": "dft", "energy_above_hull_meV_per_atom": 0, "magnetic_order": "none"}, "notes_on_the_results": {"notes": ["The longitudinal e is largest in size along [111], at −0.08 C/m². Of that, −0.01 comes from the electrons with the atoms held, and −0.07 from the atoms' shifts, to which the vibration at 317 cm⁻¹ (92% S, by kinetic energy) gives −0.08.", "A plate's most nearly longitudinal thickness vibration has a coupling k² of under 0.1%, however the plate is cut. A shear thickness vibration's k² is up to 0.1%, with the normal along [110]. Its motion is along (x, y, z) = (0.00, 0.00, 1.00), with an e of 0.07 C/m² in size and a stiffness at zero field of 54.7 GPa. The static permittivity along that normal is 16.0.", "In a film that its substrate holds in the plane, the transverse coefficient e₃₁,f, which is the charge on its faces for a stretch in the plane, is up to 0.07 C/m² in size, with the film's normal along [001]. With that normal, e₃₁,f is −0.07 C/m² for a stretch along (x, y, z) = (0.71, 0.71, 0.00), against +0.07 for one across that. Of the −0.07, −0.01 comes from the electrons with the atoms held, and −0.06 from the atoms' shifts, to which the vibration at 317 cm⁻¹ (92% S, by kinetic energy) gives −0.07. The harvesting figure e₃₁,f²/ε is under 0.1 GPa.", "In size, the largest longitudinal d is 0.7 pC/N, along [111]. The largest voltage coefficient g of a plate with electrodes on its faces, which is d over the free crystal's permittivity, both along its normal, is 5.1 mV m/N, along [111]. The largest shear coefficient of any cut is 1.2 pC/N in size, with the field along [001], and the shear in the plane normal to the field. The crystal isn't polar, so an equal pressure on all sides gives no polarisation.", "No total e here reaches 0.1 C/m², and two programs' values can differ by 0.02 C/m², so e and the figures that follow from it are rough.", "Spin–orbit coupling more than halves the gap in r²SCAN, so these values, which leave it out, may be far off.", "The remaining notes are on the crystal's structure and ground state.", "In r²SCAN, a gap as narrow as this crystal's is often half the real one, or less."]}, "run_times": {"this_property": ["r²SCAN DFPT Γ-point phonons, permittivity and Born charges with their ground state (12 atoms, 6×6×6 k-mesh, further k-points of its own for the field's response): 97 s on 16 vCPUs (Intel Xeon).", "r²SCAN single point with Berry-phase polarisation (12 atoms, 7×7×7 k-mesh): 22 s on 4 vCPUs (Intel Xeon).", "r²SCAN single point with Berry-phase polarisation, 2 runs (12 atoms, 7×7×7 k-mesh): 15 to 30 s each on 16 vCPUs (Intel Xeon).", "Together these used 39 vCPU-minutes."]}}